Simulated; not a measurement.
{"formula": "Ra2CmOsO6", "space_group": "Fm-3m", "property": "relaxed structure and formation energy", "method": {"name": "r²SCAN", "program": "dft", "known_error": "On compounds of Pa to Cm in our tests, with or without rVV10, it missed over 50 measured formation enthalpies by 0.07 to 0.08 eV per atom and 147 volumes by 2.2% on average."}, "notes": ["DFT took every step of the relaxation. No distortion of lower symmetry was looked for, except any that an order of spins or orbitals brings, so the crystal may be unstable against one.", "The values with spin–orbit coupling rest on a further run, with no atom moved and the spins started along c. All the others leave it out. With Pa to Cm we haven't tested the coupling's effect on the formation energy against measurement, and it can differ much between functionals and between programs.", "The hull is built from a list of measured and predicted phases of these elements, in the same method. Most of those were relaxed by a learned potential and then loosely by DFT, which in a few left the potential's cell as it was.", "In our tests the cohesive energies of 22 transition metals missed by 0.4 eV per atom on average, and a compound carries its elements' errors in proportion.", "In our tests the cohesive energies of Th to Cm missed by up to 1 eV per atom.", "The density takes Cm's mass number as 247.", "Our list of phases has no other structure of this formula, so none was compared.", "Nearly all the compounds of Cm and Ra from which the hull is built are copies of like elements' compounds, so a missing competing phase is likelier than usual.", "Radium and curium have no stable isotopes, so this crystal is radioactive.", "With spin–orbit coupling a gap in r²SCAN is usually too narrow, so it needn't be nearer the real one than the gap without.", "The magnetic orders were compared without spin–orbit coupling, which is strong on Os, and can change which is lowest.", "r²SCAN can choose the wrong magnetic order, or give one to a crystal that really has none."], "caution": "Some of these results are doubtful; see the notes after them.", "structure": {"cell": {"a": 8.564}, "sites": [["Ra", "8c", 0.25, 0.25, 0.25], ["Cm", "4a", 0, 0, 0], ["Os", "4b", 0.5, 0.5, 0.5], ["O", "24e", 0.2691, 0, 0]], "relaxed_in": "r²SCAN", "before_relaxation": {"source": "a guess, made by putting other elements into another crystal's structure, with its cell estimated from like compounds, by learned potentials and a fit to DFT's volumes", "space_group": "Fm-3m", "cell": {"a": 8.557}, "sites": [["Ra", "8c", 0.25, 0.25, 0.25], ["Cm", "4a", 0, 0, 0], ["Os", "4b", 0.5, 0.5, 0.5], ["O", "24e", 0.2663, 0, 0]]}}, "values": {"formation_energy_eV_per_atom": -2.601, "energy_above_hull_meV_per_atom": 0, "cohesive_energy_eV_per_atom": 5.79, "band_gap_eV": 0.6, "gap_is_direct": false, "least_direct_gap_eV": 1.24, "density_g_per_cm3": 10.42, "volume_Å3_per_atom": 15.7, "magnetic_order": "ferrimagnetic", "kind_of_order_is_decided_in_this_method": true, "net_moment_μB_per_formula_unit": 4.0, "formation_energy_with_spin_orbit_eV_per_atom": -2.597, "band_gap_with_spin_orbit_eV": 0.48, "dimensions_of_bonding": 3, "is_polar": false, "nearest_neighbours_Å": {"Os–O": 1.98, "Cm–O": 2.3, "Ra–O": 3.03}, "neighbours": {"Ra": "12 O at 3.03 Å [RaO₁₂ cuboctahedron]", "Cm": "6 O at 2.30 Å [CmO₆ octahedron]", "Os": "6 O at 1.98 Å [OsO₆ octahedron]", "O": "1 Os at 1.98 Å, 1 Cm at 2.30 Å and 4 Ra at 3.03 Å"}, "shortest_distances_of_other_pairs_Å": {"Ra–Cm": 3.71, "Ra–Os": 3.71}, "lowest_mixture_of_other_formulas": [{"formula": "Ra11Os4O24", "space_group": "I4_1/a", "share_of_atoms": 0.709, "formation_energy_eV_per_atom": -2.256, "structure_is_by_analogy": true}, {"formula": "Cm2O3", "space_group": "Ia-3", "share_of_atoms": 0.209, "formation_energy_eV_per_atom": -3.499, "structure_is_by_analogy": true}, {"formula": "Cm3OsO7", "space_group": "Pna2_1", "share_of_atoms": 0.06, "formation_energy_eV_per_atom": -2.834, "structure_is_by_analogy": true}, {"formula": "Os", "share_of_atoms": 0.022}], "energy_above_that_mixture_meV_per_atom": -99}, "notes_on_the_results": {"notes": ["Through its 12 O, Ra shares faces with 6 Ra, 4 Cm and 4 Os, and corners with 12 Ra. Through its 6 O, Cm shares faces with 8 Ra, and corners with 6 Os. Through its 6 O, Os shares faces with 8 Ra, and corners with 6 Cm.", "The formation energy is relative to bcc Ra, antiferromagnetic distorted double hcp Cm, hcp Os and O₂ molecules.", "The relaxed crystal is itself among the listed phases, one built by analogy with a form of Ba₂SmOsO₆.", "The band gap runs from the top of the valence bands at X in the minority spin to the bottom of the conduction bands at X in the other. The least direct gap within one spin lies at X.", "Without a U, the gap in r²SCAN of a compound with moments on an open d shell can be several times too narrow."]}, "run_times": {"relaxation_and_ground_state": ["r²SCAN single point, 9 runs (spin-polarised): from 10 s (10 atoms, 4×4×4 k-mesh, light settings) to 99 s (40 atoms, 16 k-points, light settings) on 4 vCPUs (Intel Xeon), summing to 4.9 min.", "r²SCAN relaxation (10 atoms, 5×5×5 k-mesh, spin-polarised, 6 steps): 58 s on 4 vCPUs (Intel Xeon).", "r²SCAN relaxation (20 atoms, 64 k-points, spin-polarised, 5 steps): 44 s on 16 vCPUs (Intel Xeon).", "r²SCAN single point with band energies, 3 runs (10 atoms, spin-polarised): from 18 s (4×4×4 k-mesh, bands at 11 k-points) to 40 s (6×6×6 k-mesh, bands at 47 k-points) on 4 vCPUs (Intel Xeon), summing to 82 s.", "r²SCAN+SOC single point with band energies (10 atoms, 4×4×4 k-mesh, bands at 11 k-points): 2.5 min on 4 vCPUs (Intel Xeon).", "r²SCAN+SOC single point with band energies (10 atoms, 4×4×4 k-mesh, with a search for the band edges over many further k-points): 76 s on 16 vCPUs (Intel Xeon).", "Together these used 71 vCPU-minutes."]}}